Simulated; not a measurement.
{"material": "amorphous Ge₀.₈Ti₀.₂O₂ on Si", "family": "amorphous insulators on silicon, germanium and other cubic channels", "design": {"channel": "Si", "host": "Ge", "guest": "Ti", "share": 0.2, "nitrogen": 0}, "what": "one periodic stack of amorphous Ge₀.₈Ti₀.₂O₂ and Si(001), with two interfaces", "formula": "Ti8Ge32O96Si88", "method": "A stack is periodic, with two abrupt interfaces on Si(001), and has no native oxide, interlayer, hydrogen or fixed charge. The insulator has just enough extra anions to take the electrons of the faces' cut bonds. The insulator was melted and quenched between the faces by the learned potential PET-MAD, with every mass set to 25 u, under restraints that keep the channel whole, its back bonds free of anions, the anions apart and the film unpolarised. Then r²SCAN relaxed it for up to about eight steps at one k-point, with the channel's inner planes held, and lined up the two sides by the potentials at their atoms. The insulator's edges are medians over 6 cells of the glass alone, which PET-MAD quenched and r²SCAN relaxed. They are from PBE0 with 1/ε∞ of exact exchange, in one snapshot of PET-MAD's zero-point and 300 K vibrations. The channel's edges are HSE06's at r²SCAN's lattice, with the valence edge raised as spin–orbit coupling raises r²SCAN's. The code is our DFT code, but for the channel's lattice and spin–orbit shift and the glass's ε∞, which are VASP's.", "check_against_measurements": {"summary": "This method failed its check, against internal photoemission from one group on 12 channels and photoemission from seven groups on silicon. Between channels, a change in the insulator's conduction edge over the channel's valence edge was 0.68 eV off (root mean square), where 0.5 was allowed and predicting no change gives 0.70. A change of insulator was 0.69 eV off for electrons, against 0.64, and 0.87 for holes, against 0.92. Without silica, both were about twice as far off as predicting no change. Against internal photoemission, the conduction edges of insulators other than silica lay 0.5 eV too low on silicon, on average, and 0.5 eV too high on germanium. Barriers for holes were 0.7 eV too high on average, and Al₂O₃'s and HfO₂'s on silicon 0.9 to 2.3 eV too high. Nine of the alloy channels weren't compared, SiGe among them. The channel's gap, which the barrier for electrons subtracts, is unchecked, as are the density, the permittivity and the bonds.", "properties": {}}, "caveats": ["The potential feels no long-range field, and it sets where the ions near the interface end up, and so the interface's dipole. Melting eight pairs again in r²SCAN moved their mean barriers by up to 0.7 eV, and the standard errors leave that out.", "A stack has a gap if r²SCAN gives it over 0.3 eV at its one k-point. The others are averaged in, and the mean is unsound if they are the majority.", "By our own rule, a cell is partly crystallised if its cations' strongest Bragg peak is over half a perfect crystal's. Glassy ones have 0.15 to 0.4 of it, and some lie between.", "The hybrid's gaps of these glasses can miss those of real films by about 2 eV either way. Silica's is 9.9 eV against a measured 8.9 (Afanas'ev and Stesmans, 2000)."], "this_stack": {"electron_barrier_ev": 0.403, "hole_barrier_ev": 5.2, "r2scan_gap_at_one_k_point_ev": 0.386}, "mean_of_all_stacks": {"electron_barrier_ev": 1.458, "hole_barrier_ev": 4.144, "percent_with_a_gap": 60.0}, "partly_crystallised": false, "strongest_bragg_peak_of_the_cations": 0.393, "mean_atom_of_the_channel_faces": {"bonds_to_insulator_anions": 2.125, "bonds_to_insulator_cations": 0.0, "bonds_along_the_face": 0.0, "share_with_under_four_bonds": 0.0}, "largest_force_left_ev_angstrom": 0.044, "quench_ps": 15.0, "structure_from_learned_potential": {"lattice_angstrom": [[10.88, 0.0, 0.0], [0.0, 10.88, 0.0], [0.0, 0.0, 32.856]], "sites_fractional": [["Si", 0.0286, 0.024, 0.4182], ["Si", 0.2494, 0.2173, 0.4172], ["Si", 0.0608, 0.4892, 0.4185], ["Si", 0.2221, 0.7336, 0.4118], ["Si", 0.53, 0.0046, 0.4153], ["Si", 0.728, 0.2209, 0.4143], ["Si", 0.5023, 0.5244, 0.4104], ["Si", 0.729, 0.7042, 0.4152], ["Si", 0.1514, 0.3614, 0.3726], ["Si", 0.3825, 0.1088, 0.3747], ["Si", 0.1157, 0.8763, 0.3733], ["Si", 0.3713, 0.6363, 0.3697], ["Si", 0.6158, 0.3687, 0.3752], ["Si", 0.8818, 0.1256, 0.3755], ["Si", 0.6379, 0.8666, 0.3755], ["Si", 0.8615, 0.6116, 0.3701], ["Si", 0.0036, 0.2524, 0.3328], ["Si", 0.2486, 0.9955, 0.3321], ["Si", 0.9938, 0.7465, 0.332], ["Si", 0.2548, 0.5007, 0.3302], ["Si", 0.4951, 0.2451, 0.3323], ["Si", 0.7561, 0.9992, 0.3331], ["Si", 0.5048, 0.7563, 0.3311], ["Si", 0.7387, 0.4884, 0.3299], ["Si", 0.125, 0.125, 0.2897], ["Si", 0.375, 0.375, 0.2897], ["Si", 0.125, 0.625, 0.2897], ["Si", 0.375, 0.875, 0.2897], ["Si", 0.625, 0.125, 0.2897], ["Si", 0.875, 0.375, 0.2897], ["Si", 0.625, 0.625, 0.2897], ["Si", 0.875, 0.875, 0.2897], ["Si", 0.0, 0.0, 0.2483], ["Si", 0.25, 0.25, 0.2483], ["Si", 0.0, 0.5, 0.2483], ["Si", 0.25, 0.75, 0.2483], ["Si", 0.5, 0.0, 0.2483], ["Si", 0.75, 0.25, 0.2483], ["Si", 0.5, 0.5, 0.2483], ["Si", 0.75, 0.75, 0.2483], ["Si", 0.125, 0.375, 0.207], ["Si", 0.375, 0.125, 0.207], ["Si", 0.125, 0.875, 0.207], ["Si", 0.375, 0.625, 0.207], ["Si", 0.625, 0.375, 0.207], ["Si", 0.875, 0.125, 0.207], ["Si", 0.625, 0.875, 0.207], ["Si", 0.875, 0.625, 0.207], ["Si", 0.0, 0.25, 0.1656], ["Si", 0.25, 0.0, 0.1656], ["Si", 0.0, 0.75, 0.1656], ["Si", 0.25, 0.5, 0.1656], ["Si", 0.5, 0.25, 0.1656], ["Si", 0.75, 0.0, 0.1656], ["Si", 0.5, 0.75, 0.1656], ["Si", 0.75, 0.5, 0.1656], ["Si", 0.125, 0.125, 0.1242], ["Si", 0.375, 0.375, 0.1242], ["Si", 0.125, 0.625, 0.1242], ["Si", 0.375, 0.875, 0.1242], ["Si", 0.625, 0.125, 0.1242], ["Si", 0.875, 0.375, 0.1242], ["Si", 0.625, 0.625, 0.1242], ["Si", 0.875, 0.875, 0.1242], ["Si", 0.001, 0.9969, 0.0848], ["Si", 0.2484, 0.2555, 0.0818], ["Si", 0.9991, 0.4988, 0.0817], ["Si", 0.2478, 0.7525, 0.0833], ["Si", 0.5007, 0.0004, 0.0832], ["Si", 0.744, 0.262, 0.082], ["Si", 0.5019, 0.4997, 0.0801], ["Si", 0.7476, 0.752, 0.0818], ["Si", 0.119, 0.3727, 0.038], ["Si", 0.3805, 0.1317, 0.0431], ["Si", 0.1318, 0.8859, 0.042], ["Si", 0.3717, 0.628, 0.0419], ["Si", 0.6302, 0.388, 0.0334], ["Si", 0.8745, 0.127, 0.0486], ["Si", 0.6214, 0.8758, 0.04], ["Si", 0.8803, 0.6333, 0.0414], ["Si", 0.0169, 0.2064, 0.0024], ["Si", 0.2572, 0.0158, 0.9989], ["Si", 0.0276, 0.7426, 0.0016], ["Si", 0.2257, 0.5262, 0.0005], ["Si", 0.5261, 0.2229, 0.9985], ["Si", 0.7406, 0.0246, 0.0054], ["Si", 0.4581, 0.7857, 0.0012], ["Si", 0.7709, 0.5237, 0.9915], ["O", 0.7333, 0.7, 0.5338], ["O", 0.3047, 0.2665, 0.4605], ["O", 0.6079, 0.7583, 0.6016], ["O", 0.299, 0.0482, 0.9507], ["O", 0.0533, 0.3512, 0.8044], ["O", 0.7435, 0.232, 0.5455], ["Ge", 0.085, 0.4915, 0.5091], ["O", 0.0522, 0.8614, 0.5378], ["O", 0.6767, 0.2631, 0.749], ["O", 0.23, 0.0088, 0.8706], ["O", 0.1374, 0.9333, 0.7996], ["Ti", 0.2985, 0.4691, 0.902], ["O", 0.7809, 0.2652, 0.4588], ["O", 0.9963, 0.7988, 0.676], ["O", 0.8326, 0.9907, 0.528], ["O", 0.9526, 0.576, 0.5213], ["O", 0.4609, 0.4111, 0.8933], ["O", 0.4407, 0.1353, 0.8822], ["O", 0.5446, 0.2451, 0.495], ["Ge", 0.0524, 0.2905, 0.7401], ["O", 0.2697, 0.7982, 0.4542], ["Ge", 0.7519, 0.6957, 0.5859], ["O", 0.7216, 0.6252, 0.9588], ["O", 0.2791, 0.4827, 0.9573], ["O", 0.8103, 0.6951, 0.4575], ["O", 0.2224, 0.5143, 0.7729], ["O", 0.9965, 0.0035, 0.9007], ["O", 0.7076, 0.293, 0.912], ["O", 0.8591, 0.6098, 0.8804], ["O", 0.4158, 0.485, 0.4492], ["Ge", 0.8065, 0.4392, 0.6408], ["O", 0.8118, 0.7931, 0.8217], ["Ge", 0.2429, 0.6938, 0.637], ["O", 0.3776, 0.6981, 0.6086], ["Ti", 0.5583, 0.2883, 0.8845], ["Ge", 0.7415, 0.6811, 0.9089], ["O", 0.1821, 0.491, 0.8617], ["Ge", 0.7311, 0.0747, 0.5575], ["O", 0.43, 0.9659, 0.7183], ["O", 0.1133, 0.0035, 0.7111], ["Ge", 0.3918, 0.2807, 0.505], ["Ge", 0.1573, 0.2291, 0.5555], ["O", 0.7333, 0.0831, 0.6928], ["O", 0.8278, 0.9843, 0.9684], ["Ge", 0.9726, 0.7662, 0.7273], ["O", 0.9309, 0.1707, 0.7459], ["Ge", 0.8047, 0.5989, 0.5003], ["O", 0.2519, 0.8466, 0.6636], ["Ge", 0.1196, 0.4978, 0.814], ["O", 0.2448, 0.2936, 0.9074], ["Ti", 0.4956, 0.8875, 0.5796], ["O", 0.592, 0.9948, 0.5531], ["Ge", 0.9875, 0.9925, 0.5146], ["O", 0.4856, 0.9414, 0.4582], ["O", 0.3693, 0.7382, 0.7588], ["O", 0.4567, 0.6837, 0.5003], ["Ge", 0.7708, 0.1352, 0.7416], ["O", 0.1172, 0.6947, 0.6043], ["O", 0.0574, 0.1286, 0.5305], ["O", 0.2151, 0.5867, 0.5053], ["O", 0.4997, 0.7389, 0.9568], ["O", 0.9843, 0.7907, 0.957], ["O", 0.4664, 0.2469, 0.9529], ["Ge", 0.05, 0.2812, 0.6458], ["O", 0.6375, 0.1245, 0.9899], ["Ge", 0.4675, 0.7285, 0.9048], ["O", 0.7276, 0.2987, 0.6361], ["Ti", 0.2511, 0.6391, 0.7372], ["Ge", 0.0996, 0.922, 0.6677], ["O", 0.0555, 0.4212, 0.4625], ["O", 0.947, 0.1601, 0.6551], ["O", 0.0714, 0.9528, 0.6166], ["Ge", 0.6952, 0.3409, 0.7953], ["O", 0.3991, 0.4267, 0.5284], ["O", 0.6263, 0.8212, 0.7633], ["Ge", 0.8591, 0.3155, 0.93], ["O", 0.7356, 0.0352, 0.7817], ["O", 0.8518, 0.6691, 0.7376], ["O", 0.7577, 0.493, 0.6883], ["O", 0.9683, 0.43, 0.7345], ["Ge", 0.0254, 0.82, 0.5884], ["O", 0.761, 0.5441, 0.6036], ["Ge", 0.9304, 0.7038, 0.8434], ["O", 0.9218, 0.5137, 0.4033], ["Ti", 0.3941, 0.8353, 0.4885], ["O", 0.8156, 0.2678, 0.8203], ["O", 0.7588, 0.0519, 0.6093], ["O", 0.11, 0.3797, 0.5457], ["O", 0.0019, 0.0875, 0.827], ["O", 0.9125, 0.8992, 0.7517], ["O", 0.3741, 0.8857, 0.5412], ["Ge", 0.6933, 0.3073, 0.501], ["O", 0.9563, 0.3211, 0.888], ["Ge", 0.515, 0.632, 0.6383], ["O", 0.3454, 0.6349, 0.8949], ["O", 0.8624, 0.4375, 0.9646], ["Ge", 0.7884, 0.1541, 0.6481], ["O", 0.61, 0.6181, 0.4262], ["O", 0.965, 0.4143, 0.6338], ["O", 0.1275, 0.2971, 0.6919], ["Ge", 0.3702, 0.5501, 0.496], ["O", 0.4317, 0.9676, 0.8089], ["O", 0.9368, 0.2108, 0.9604], ["Ti", 0.9655, 0.2499, 0.839], ["O", 0.2465, 0.6016, 0.6805], ["O", 0.9856, 0.9691, 0.4622], ["O", 0.3522, 0.8881, 0.9984], ["Ge", 0.9074, 0.9069, 0.9303], ["Ge", 0.0823, 0.9587, 0.8535], ["O", 0.4913, 0.7495, 0.6786], ["O", 0.1226, 0.6313, 0.9915], ["O", 0.3097, 0.194, 0.5412], ["Ge", 0.7683, 0.8765, 0.7793], ["Ge", 0.4185, 0.8895, 0.6723], ["O", 0.5796, 0.3196, 0.8304], ["O", 0.4567, 0.8807, 0.8885], ["O", 0.7823, 0.8362, 0.9063], ["O", 0.1522, 0.2263, 0.609], ["O", 0.9964, 0.6007, 0.8089], ["Ti", 0.0701, 0.0404, 0.7658], ["O", 0.8731, 0.7886, 0.6008], ["O", 0.1163, 0.7276, 0.7452], ["O", 0.7352, 0.4886, 0.7786], ["O", 0.137, 0.1232, 0.4289], ["O", 0.0438, 0.7999, 0.8627], ["Ge", 0.3847, 0.99, 0.859], ["Ge", 0.8294, 0.5099, 0.7356], ["O", 0.7098, 0.4671, 0.5027], ["O", 0.1547, 0.185, 0.7639], ["O", 0.1275, 0.6222, 0.4242], ["O", 0.1305, 0.1135, 0.996], ["Ti", 0.4661, 0.873, 0.7642], ["Ge", 0.3372, 0.1806, 0.9255], ["O", 0.6019, 0.6647, 0.8838], ["O", 0.4515, 0.9642, 0.6268], ["O", 0.6306, 0.1111, 0.4255]]}, "structure_after_r2scan": {"lattice_angstrom": [[10.88, 0.0, 0.0], [0.0, 10.88, 0.0], [0.0, 0.0, 32.856]], "sites_fractional": [["Si", 0.027, 0.0283, 0.4183], ["Si", 0.2489, 0.2195, 0.4164], ["Si", 0.0612, 0.4902, 0.4177], ["Si", 0.2216, 0.7356, 0.4114], ["Si", 0.5286, 0.0056, 0.4146], ["Si", 0.7227, 0.2234, 0.4143], ["Si", 0.4995, 0.5252, 0.41], ["Si", 0.7259, 0.7044, 0.414], ["Si", 0.1515, 0.362, 0.372], ["Si", 0.381, 0.1093, 0.3747], ["Si", 0.1132, 0.8784, 0.3738], ["Si", 0.3705, 0.6379, 0.3695], ["Si", 0.6128, 0.37, 0.3751], ["Si", 0.8787, 0.1282, 0.3763], ["Si", 0.6372, 0.8681, 0.3754], ["Si", 0.8602, 0.613, 0.3696], ["Si", 0.003, 0.2519, 0.3328], ["Si", 0.2474, 0.9957, 0.3319], ["Si", 0.9934, 0.7462, 0.3321], ["Si", 0.2544, 0.5016, 0.3299], ["Si", 0.4945, 0.2448, 0.3319], ["Si", 0.756, 0.0001, 0.3329], ["Si", 0.505, 0.7562, 0.3308], ["Si", 0.7384, 0.4888, 0.3297], ["Si", 0.125, 0.125, 0.2897], ["Si", 0.375, 0.375, 0.2897], ["Si", 0.125, 0.625, 0.2897], ["Si", 0.375, 0.875, 0.2897], ["Si", 0.625, 0.125, 0.2897], ["Si", 0.875, 0.375, 0.2897], ["Si", 0.625, 0.625, 0.2897], ["Si", 0.875, 0.875, 0.2897], ["Si", 0.0, 0.0, 0.2483], ["Si", 0.25, 0.25, 0.2483], ["Si", 0.0, 0.5, 0.2483], ["Si", 0.25, 0.75, 0.2483], ["Si", 0.5, 0.0, 0.2483], ["Si", 0.75, 0.25, 0.2483], ["Si", 0.5, 0.5, 0.2483], ["Si", 0.75, 0.75, 0.2483], ["Si", 0.125, 0.375, 0.207], ["Si", 0.375, 0.125, 0.207], ["Si", 0.125, 0.875, 0.207], ["Si", 0.375, 0.625, 0.207], ["Si", 0.625, 0.375, 0.207], ["Si", 0.875, 0.125, 0.207], ["Si", 0.625, 0.875, 0.207], ["Si", 0.875, 0.625, 0.207], ["Si", 0.0, 0.25, 0.1656], ["Si", 0.25, 0.0, 0.1656], ["Si", 0.0, 0.75, 0.1656], ["Si", 0.25, 0.5, 0.1656], ["Si", 0.5, 0.25, 0.1656], ["Si", 0.75, 0.0, 0.1656], ["Si", 0.5, 0.75, 0.1656], ["Si", 0.75, 0.5, 0.1656], ["Si", 0.125, 0.125, 0.1242], ["Si", 0.375, 0.375, 0.1242], ["Si", 0.125, 0.625, 0.1242], ["Si", 0.375, 0.875, 0.1242], ["Si", 0.625, 0.125, 0.1242], ["Si", 0.875, 0.375, 0.1242], ["Si", 0.625, 0.625, 0.1242], ["Si", 0.875, 0.875, 0.1242], ["Si", 0.0002, 0.997, 0.0848], ["Si", 0.2487, 0.2552, 0.0817], ["Si", 0.9996, 0.4983, 0.0819], ["Si", 0.2475, 0.7525, 0.0835], ["Si", 0.501, 0.0004, 0.083], ["Si", 0.7451, 0.2611, 0.0818], ["Si", 0.5017, 0.5001, 0.0803], ["Si", 0.7473, 0.752, 0.0817], ["Si", 0.1191, 0.3726, 0.0376], ["Si", 0.3795, 0.1312, 0.0426], ["Si", 0.131, 0.8858, 0.0421], ["Si", 0.3714, 0.6276, 0.042], ["Si", 0.6301, 0.3889, 0.0331], ["Si", 0.8744, 0.1261, 0.0477], ["Si", 0.6204, 0.8744, 0.0392], ["Si", 0.881, 0.6331, 0.0415], ["Si", 0.0189, 0.2059, 0.0026], ["Si", 0.2564, 0.013, 0.9996], ["Si", 0.028, 0.7412, 0.0026], ["Si", 0.2247, 0.528, 0.0012], ["Si", 0.526, 0.2246, 0.9992], ["Si", 0.7372, 0.0253, 0.0055], ["Si", 0.4561, 0.784, 0.0014], ["Si", 0.7706, 0.5228, 0.993], ["O", 0.7295, 0.7047, 0.5343], ["O", 0.302, 0.2668, 0.4605], ["O", 0.6011, 0.7647, 0.6009], ["O", 0.2993, 0.0444, 0.9503], ["O", 0.0494, 0.3574, 0.8012], ["O", 0.741, 0.2436, 0.5461], ["Ge", 0.0801, 0.4973, 0.5084], ["O", 0.0458, 0.8695, 0.5394], ["O", 0.6743, 0.2681, 0.7502], ["O", 0.2266, 0.0073, 0.8709], ["O", 0.1332, 0.9374, 0.8001], ["Ti", 0.2971, 0.4685, 0.9032], ["O", 0.7743, 0.2707, 0.459], ["O", 0.9915, 0.8006, 0.6779], ["O", 0.8281, 0.0013, 0.528], ["O", 0.9474, 0.5819, 0.5202], ["O", 0.4632, 0.4165, 0.8955], ["O", 0.4377, 0.1343, 0.8831], ["O", 0.539, 0.2501, 0.4969], ["Ge", 0.0479, 0.2992, 0.7445], ["O", 0.2672, 0.8005, 0.4545], ["Ge", 0.7456, 0.7003, 0.5862], ["O", 0.7172, 0.6238, 0.9601], ["O", 0.2809, 0.4837, 0.9576], ["O", 0.8042, 0.7012, 0.4573], ["O", 0.2158, 0.5199, 0.7732], ["O", 0.9908, 0.0004, 0.9004], ["O", 0.7081, 0.2929, 0.9123], ["O", 0.8538, 0.607, 0.8806], ["O", 0.4135, 0.4866, 0.4494], ["Ge", 0.8043, 0.4502, 0.6431], ["O", 0.8072, 0.7948, 0.822], ["Ge", 0.2357, 0.6976, 0.6383], ["O", 0.3693, 0.6924, 0.6101], ["Ti", 0.5544, 0.2886, 0.8887], ["Ge", 0.7381, 0.6784, 0.9106], ["O", 0.1748, 0.486, 0.8622], ["Ge", 0.7326, 0.0877, 0.559], ["O", 0.4213, 0.9726, 0.7193], ["O", 0.1092, 0.0111, 0.7114], ["Ge", 0.3852, 0.2856, 0.5055], ["Ge", 0.1519, 0.2407, 0.5584], ["O", 0.7381, 0.0905, 0.6944], ["O", 0.816, 0.9917, 0.9654], ["Ge", 0.9654, 0.7693, 0.7292], ["O", 0.9302, 0.1744, 0.7486], ["Ge", 0.799, 0.6048, 0.4998], ["O", 0.2461, 0.8517, 0.6637], ["Ge", 0.1154, 0.5043, 0.815], ["O", 0.2475, 0.2933, 0.9065], ["Ti", 0.4963, 0.9004, 0.5803], ["O", 0.5923, 0.0095, 0.5553], ["Ge", 0.9843, 0.0026, 0.5161], ["O", 0.4831, 0.9419, 0.4579], ["O", 0.3655, 0.7426, 0.7585], ["O", 0.4535, 0.687, 0.4999], ["Ge", 0.7703, 0.1415, 0.744], ["O", 0.1105, 0.7026, 0.6053], ["O", 0.0469, 0.1361, 0.5374], ["O", 0.2102, 0.5925, 0.5052], ["O", 0.4964, 0.7347, 0.9566], ["O", 0.981, 0.7928, 0.9585], ["O", 0.4679, 0.2468, 0.9522], ["Ge", 0.0515, 0.2976, 0.6501], ["O", 0.6355, 0.1258, 0.9895], ["Ge", 0.4646, 0.7249, 0.905], ["O", 0.7295, 0.3075, 0.6388], ["Ti", 0.2445, 0.6457, 0.7384], ["Ge", 0.0925, 0.9255, 0.6693], ["O", 0.0543, 0.4235, 0.4623], ["O", 0.9509, 0.1736, 0.6579], ["O", 0.0614, 0.9586, 0.6186], ["Ge", 0.6854, 0.3441, 0.7975], ["O", 0.3899, 0.4317, 0.5285], ["O", 0.6211, 0.8311, 0.7631], ["Ge", 0.8585, 0.317, 0.9312], ["O", 0.7334, 0.0408, 0.7837], ["O", 0.8449, 0.673, 0.7401], ["O", 0.7475, 0.5104, 0.6888], ["O", 0.9458, 0.4248, 0.7323], ["Ge", 0.0177, 0.8273, 0.5896], ["O", 0.7578, 0.5495, 0.6042], ["Ge", 0.9238, 0.7054, 0.845], ["O", 0.9224, 0.5154, 0.4026], ["Ti", 0.3913, 0.8388, 0.4885], ["O", 0.8151, 0.2754, 0.819], ["O", 0.7657, 0.0644, 0.6104], ["O", 0.1008, 0.388, 0.5463], ["O", 0.9998, 0.0919, 0.8282], ["O", 0.9052, 0.904, 0.7521], ["O", 0.3782, 0.8892, 0.5425], ["Ge", 0.6874, 0.3143, 0.5011], ["O", 0.9516, 0.324, 0.8874], ["Ge", 0.5101, 0.6401, 0.6396], ["O", 0.343, 0.6331, 0.892], ["O", 0.8636, 0.4422, 0.9639], ["Ge", 0.793, 0.1639, 0.6503], ["O", 0.6075, 0.6182, 0.4261], ["O", 0.9636, 0.4289, 0.6373], ["O", 0.1268, 0.3139, 0.6967], ["Ge", 0.3651, 0.5545, 0.4954], ["O", 0.4251, 0.9717, 0.8093], ["O", 0.9415, 0.2127, 0.9594], ["Ti", 0.963, 0.2542, 0.839], ["O", 0.2364, 0.6081, 0.6823], ["O", 0.9887, 0.9777, 0.464], ["O", 0.3488, 0.8835, 0.9959], ["Ge", 0.9032, 0.9069, 0.9319], ["Ge", 0.0781, 0.9597, 0.8548], ["O", 0.4867, 0.7589, 0.6789], ["O", 0.1239, 0.633, 0.9892], ["O", 0.301, 0.2008, 0.542], ["Ge", 0.7634, 0.8818, 0.7809], ["Ge", 0.4115, 0.8977, 0.6732], ["O", 0.5743, 0.3147, 0.8329], ["O", 0.4574, 0.8757, 0.8863], ["O", 0.7855, 0.8312, 0.9053], ["O", 0.153, 0.2484, 0.612], ["O", 0.9885, 0.6016, 0.8096], ["Ti", 0.0686, 0.0461, 0.7668], ["O", 0.8654, 0.7946, 0.6019], ["O", 0.1107, 0.7354, 0.747], ["O", 0.7186, 0.4932, 0.7796], ["O", 0.1351, 0.128, 0.4286], ["O", 0.044, 0.7986, 0.8607], ["Ge", 0.3822, 0.9907, 0.8607], ["Ge", 0.8152, 0.5146, 0.7373], ["O", 0.7026, 0.4742, 0.503], ["O", 0.1542, 0.187, 0.7651], ["O", 0.1288, 0.6228, 0.4239], ["O", 0.1312, 0.1132, 0.9937], ["Ti", 0.4598, 0.8793, 0.7651], ["Ge", 0.3348, 0.1796, 0.9273], ["O", 0.6004, 0.6633, 0.8842], ["O", 0.4435, 0.9717, 0.6276], ["O", 0.6262, 0.1138, 0.4267]]}, "definitions": "The barrier for holes is the channel's valence edge less the insulator's, and that for electrons is the insulator's conduction edge less the channel's. By our own rule, the glass's valence edge passes over one filled level for every 20 anions, which in oxides usually puts it 0.2 to 0.7 eV under the highest, and with nitrogen can put it further. Its conduction edge passes over up to as many empty levels that are spread over fewer than ten atoms.", "run_times": ["r²SCAN and HSE06 on the channel's crystal in our DFT code (8 atoms): 26 s on 16 vCPUs (Intel Xeon).", "melt, quench and vibrations of the glass with PET-MAD, 6 runs (105 atoms): 831 to 1,770 s each on 4 vCPUs (Intel Xeon).", "r²SCAN relaxation of the glass in our DFT code, 6 runs (105 atoms): 227 to 705 s each on 16 vCPUs (Intel Xeon).", "levels of the glass in our DFT code, once with HSE06 and twice with dielectric-dependent PBE0, 6 runs (105 atoms): 500 to 830 s each on 16 vCPUs (AMD EPYC, Intel Xeon).", "melt and quench of the insulator on the channel with PET-MAD, 10 runs (224 atoms): 664 to 1,616 s each on 16 vCPUs (AMD EPYC, Intel Xeon).", "r²SCAN relaxation of the stack in our DFT code, 10 runs (224 atoms): 212 to 462 s each on 16 vCPUs (Intel Xeon)."]}